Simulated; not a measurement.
{"formula": "La3AuN", "space_group": "Ima2", "property": "Bader charges", "method": {"name": "r²SCAN+rVV10, with Bader's analysis of the density", "program": "our DFT code", "known_error": "In our tests on over 100 crystals, our DFT code's and VASP's mean charges of an element differed by 0.01 e in the median, and by about 0.3 e at most, in perchlorates, where our DFT code's match a calculation with all the electrons."}, "notes": ["Sites are numbered by element in the order of the structure's list, and are given only where an element's atoms differ by 0.05 e or more.", "A Bader charge is not an oxidation state: in a salt it's usually smaller, and in an alloy it also counts how the atoms share the space.", "Our own script averages the atoms' charges, and gives any maximum of the density on a bond between two like atoms of a non-metal or metalloid to those atoms.", "Electrons between the atoms, as in an electride, count as an atom's unless the density has a maximum there.", "The values leave out spin–orbit coupling."], "caution": "The crystal's structure or ground state is in some doubt; see the notes after the results.", "values": {"mean_charges_e": {"La": 1.35, "Au": -2.23, "N": -1.83}, "charges_of_unlike_sites_e": {"La1": 1.32, "La2": 1.37}, "mean_basin_volumes_Å3": {"La": 24.1, "Au": 39.2, "N": 15.4}}, "structure": {"cell": {"a": 10.048, "b": 7.062, "c": 7.159}, "sites": [["La", "4b", 0.25, 0.0999, 0], ["La", "8c", 0.0509, 0.7448, 0.2326], ["Au", "4b", 0.25, 0.5195, 0.9758], ["N", "4a", 0, 0, 0.9862]], "relaxed_in": "r²SCAN+rVV10", "starting_structure": "a calculated one from the Alexandria database"}, "ground_state": {"method": "r²SCAN+rVV10", "program": "our DFT code", "energy_above_hull_meV_per_atom": 20, "magnetic_order": "none"}, "notes_on_the_results": {"notes": ["The remaining notes are on the crystal's structure and ground state.", "The crystal lies 20 meV per atom above another structure of this formula, one from OQMD in space group Pnma."]}, "run_times": {"this_property": ["Our DFT code, r²SCAN+rVV10 single point with Bader charges (10 atoms, 7×7×7 k-mesh): 26 s on 16 vCPUs (Intel Xeon)."]}}